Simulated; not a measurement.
{"formula": "CsRbTeF6", "space_group": "P3", "property": "spin–orbit splittings at the band edges", "method": {"name": "r²SCAN with spin–orbit coupling", "program": "dft", "known_error": "In our tests on 11 semiconductors with no atom heavier than tellurium, r²SCAN's split-off energies were typically 5% under the measured ones (in Carrier and Wei, arXiv:cond-mat/0403409), while its gaps are usually too narrow, and its spin splittings have had only one test against measurement (Sakano et al., arXiv:1205.3005)."}, "notes": ["The bands, and so the gap, were made self-consistent with spin–orbit coupling, with no atom moved.", "Coordinates of k are in the reciprocal axes of the conventional cell.", "The remaining notes are on the crystal's structure and ground state.", "The gap of a halide in r²SCAN is typically 25 to 35% too narrow, by our tests.", "With spin–orbit coupling a gap in r²SCAN is usually too narrow, so it needn't be nearer the real one than the gap without."], "values": {"r²SCAN_gap_without_the_coupling_eV": 5.26, "r²SCAN_gap_with_the_coupling_eV": 5.08, "valence_top_at": "near k = (0.67, −0.33, 0.46)", "conduction_bottom_at": "near k = (0.24, −0.01, 0.01)", "valence_spin_splitting_meV": 3, "conduction_spin_splitting_meV": 110}, "structure": {"cell": {"a": 6.656, "c": 4.407}, "sites": [["Cs", "1a", 0, 0, 0], ["Rb", "1b", "1/3", "2/3", 0.3912], ["Te", "1c", "2/3", "1/3", 0.7619], ["F", "3d", 0.022, 0.4527, 0.8887], ["F", "3d", 0.4108, 0.2462, 0.4705]], "relaxed_in": "r²SCAN", "starting_structure": "a calculated one from the Alexandria database"}, "ground_state": {"method": "r²SCAN", "program": "dft", "energy_above_hull_meV_per_atom": 3, "magnetic_order": "none"}, "notes_on_the_results": {"notes": ["Without the coupling, the conduction edge at L has three levels within 927 meV. With it, the second pair of levels there lies 873 meV higher than the first, and the third 1.27 eV higher. The closest fit to one threefold level has a split-off energy of 695 meV. That doesn't count as a value, since levels so far apart may be unrelated, and fit by chance.", "Without the coupling, the valence edge isn't a threefold level that lies clear of the other bands, so it gets no split-off energy.", "Spins at the valence edge: the band's two branches lie 2.9 meV apart. The edge is a valley away from the k-points at which time reversal makes them meet, so it has no linear coefficient.", "Spins at the conduction edge: the band's two branches lie 112 meV apart. The edge is a valley away from the k-points at which time reversal makes them meet, so it has no linear coefficient. Of such points the band comes nearest to the edge at L, 30 meV higher, near which its branches part by 2αk, with α of 0.17 eV Å along [2 1 −1], 0.05 roughly along [0 3 1], and next to nothing at right angles to both."]}, "run_times": {"this_property": ["r²SCAN+SOC single point with band energies (9 atoms, 48 k-points, with a search for the band edges over many further k-points): 11 s on 16 vCPUs (AMD EPYC)."]}}